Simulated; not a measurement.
{"series": "the passivants of one O vacancy (at O176, a vacancy of O) in a stack of La-doped HfO₂/SiO₂ on Si(001), by the passivant", "what_changes": "the passivant", "about": "These values are gathered from the members' own records, and the series may have further members that aren't given here. A pair of members is compared in the methods that have both. The methods disagree on it if two put it in opposite orders, each by more than any stated margin, and it's otherwise too close to tell if one is within that margin. Signs are counted likewise. A percentage is null where the mean size is within the margin. Agreement between methods doesn't show that they're right.", "quantities": [{"quantity": "the binding energy against the free atoms or radicals, in eV, with the Fermi level at mid-gap in Si", "methods_and_checks": ["Plane-wave PAW DFT, with waves that fade out about a cutoff of 510 eV and end at 561, the one k-point (¼, ¼, ¼) and 0.01 eV of Gaussian smearing. The meta-GGA r²SCAN and the screened hybrid HSE06 each relaxed all the atoms, at a fixed lattice. The learned potential PET-MAD proposed the forms. Each defect is in its lowest held charge, and a group such as OH is whole unless a note says otherwise. A layer's band edges are calculated apart, in the same functional on a k-mesh, and lined up by the potential at its inner atoms. They are the bulk material's, and lack a thin layer's confinement, though a monolayer's are those of the lone sheet. A crystal's have r²SCAN's shift from spin–orbit coupling, which nothing else has, and a glass's lie in the tails of its bands. Against 10 measured activation energies of H₂'s reaction with dangling bonds and of the H's loss, with zero-point terms, HSE06 was 0.35 eV off on average (16% of their size). That missed our marks, but beat predicting no change between like cases. The others' mean misses were: HISS 0.36 eV (17%), r²SCAN 0.39 eV (18%). At the Si and Ge of a channel, its barriers counted from H₂ in the gas were on average 0.33 eV too low (21%), and its energies to free an H atom 0.48 eV too high (18%). Some of the measured barriers count from H₂ dissolved in the oxide, which could move that first error by 0.1 eV (6%) either way. Those are all in Si, SiGe, SiC or SiO₂, and no other material's, passivant's or step's energy was checked. r²SCAN's anharmonic X–H stretches were on average 2.6% from 12 measured ones, some of them on free surfaces. That failed our check, as it did no better between like cases than predicting no change. Against 10 measured levels of dangling bonds at Si and SiC under SiO₂, HSE06 was 0.58 eV off on average (28% of the gap). That failed our check, as it did no better between like cases than predicting no change. On Si its +1/0 levels were on average 0.31 eV too low (28%), and its 0/−1 levels 0.13 eV too high (12%). On SiC those of a C adatom over a second-layer C, which may not be the measured centre, were 2.01 eV too high (62%). Against 46 measured levels of main-group defects in bulk crystals, placed in the middle of such stacks' channels, HSE06 gave a value for 43, and was 0.13 eV off on average (7% of the gap). That missed our marks, but beat predicting no change between like cases. Against 24 measured levels of transition metals placed likewise, HSE06 was 0.18 eV off on average (13% of the gap). That passed our check. Against 9 measured levels in insulators, which are less surely assigned, HSE06 gave a value for 7, and was 0.54 eV off on average (8% of the insulator's calculated gap), mostly too low. That missed our marks, but beat predicting no change between like cases. Against 36 measured valence offsets at insulators, HSE06 was 0.73 eV off on average (36% of their size), mostly too low. That missed our marks, but beat predicting no change between like cases. HSE06's isotropic hyperfine couplings were a median of 22% from 9 measured ones. That missed our marks, but beat predicting no change between like cases."], "members": [{"member": "2 F", "note": "At mid-gap HSE06 has the charge +2 when bare, and 0 with the passivant. Bare: In HSE06's charge +2 the stack has rebonded well beyond the defect, and an atom over 5 Å away has moved by over 1 Å. Its energy and levels include that rearrangement.", "HSE06": 9.67, "HISS": 9.7, "r²SCAN": 10.51}, {"member": "2 H", "note": "At mid-gap HSE06 has the charge +2 when bare, and +2 with the passivant. In HSE06's charge +4 the passivant has left the vacancy's neighbours, and bonds only to O284 and O186. That charge's energies and levels are those of the open vacancy with the passivant beside it. In HSE06's charge +3 the passivant has left the vacancy's neighbours, and bonds only to O284 and O186. That charge's energies and levels are those of the open vacancy with the passivant beside it. Bare: In HSE06's charge +2 the stack has rebonded well beyond the defect, and an atom over 5 Å away has moved by over 1 Å. Its energy and levels include that rearrangement."}, {"member": "F", "note": "At mid-gap HSE06 has the charge +2 when bare, and +1 with the passivant. Bare: In HSE06's charge +2 the stack has rebonded well beyond the defect, and an atom over 5 Å away has moved by over 1 Å. Its energy and levels include that rearrangement."}, {"member": "H", "note": "At mid-gap HSE06 has the charge +2 when bare, and +1 with the passivant. In HSE06's charge +3 the passivant has left the vacancy's neighbours, and bonds only to O284. That charge's energies and levels are those of the open vacancy with the passivant beside it. Bare: In HSE06's charge +2 the stack has rebonded well beyond the defect, and an atom over 5 Å away has moved by over 1 Å. Its energy and levels include that rearrangement. With the passivant: In HSE06 these atoms have left their sites in the clean stack, by up to 2.2 Å: in charge +3, Si206; in charge +1, H288, O147, Si206 and O232. The energies and levels of such a charge include that rearrangement. With the passivant: In charge +1 the atoms ended in different forms in HSE06 and r²SCAN, so part of their difference is one of structure. With the passivant: In HSE06's charge +1 the stack has rebonded well beyond the defect, and an atom over 5 Å away has moved by over 1 Å. Its energy and levels include that rearrangement.", "r²SCAN": 2.07}, {"member": "N", "note": "At mid-gap HSE06 has the charge +2 when bare, and −1 with the passivant. Bare: In HSE06's charge +2 the stack has rebonded well beyond the defect, and an atom over 5 Å away has moved by over 1 Å. Its energy and levels include that rearrangement. With the passivant: In charge 0 the atoms ended in different forms in HSE06 and r²SCAN, so part of their difference is one of structure. With the passivant: The starts as nitrite, in charge +5, lay too high to count or didn't keep that charge at the defect, in HSE06 too."}]}, {"quantity": "the energy that passivation takes up, in eV, with atoms exchanged with their elements and the Fermi level at mid-gap in Si", "methods_and_checks": ["Plane-wave PAW DFT, with waves that fade out about a cutoff of 510 eV and end at 561, the one k-point (¼, ¼, ¼) and 0.01 eV of Gaussian smearing. The meta-GGA r²SCAN and the screened hybrid HSE06 each relaxed all the atoms, at a fixed lattice. The learned potential PET-MAD proposed the forms. Each defect is in its lowest held charge, and a group such as OH is whole unless a note says otherwise. A layer's band edges are calculated apart, in the same functional on a k-mesh, and lined up by the potential at its inner atoms. They are the bulk material's, and lack a thin layer's confinement, though a monolayer's are those of the lone sheet. A crystal's have r²SCAN's shift from spin–orbit coupling, which nothing else has, and a glass's lie in the tails of its bands. Against 10 measured activation energies of H₂'s reaction with dangling bonds and of the H's loss, with zero-point terms, HSE06 was 0.35 eV off on average (16% of their size). That missed our marks, but beat predicting no change between like cases. The others' mean misses were: HISS 0.36 eV (17%), r²SCAN 0.39 eV (18%). At the Si and Ge of a channel, its barriers counted from H₂ in the gas were on average 0.33 eV too low (21%), and its energies to free an H atom 0.48 eV too high (18%). Some of the measured barriers count from H₂ dissolved in the oxide, which could move that first error by 0.1 eV (6%) either way. Those are all in Si, SiGe, SiC or SiO₂, and no other material's, passivant's or step's energy was checked. r²SCAN's anharmonic X–H stretches were on average 2.6% from 12 measured ones, some of them on free surfaces. That failed our check, as it did no better between like cases than predicting no change. Against 10 measured levels of dangling bonds at Si and SiC under SiO₂, HSE06 was 0.58 eV off on average (28% of the gap). That failed our check, as it did no better between like cases than predicting no change. On Si its +1/0 levels were on average 0.31 eV too low (28%), and its 0/−1 levels 0.13 eV too high (12%). On SiC those of a C adatom over a second-layer C, which may not be the measured centre, were 2.01 eV too high (62%). Against 46 measured levels of main-group defects in bulk crystals, placed in the middle of such stacks' channels, HSE06 gave a value for 43, and was 0.13 eV off on average (7% of the gap). That missed our marks, but beat predicting no change between like cases. Against 24 measured levels of transition metals placed likewise, HSE06 was 0.18 eV off on average (13% of the gap). That passed our check. Against 9 measured levels in insulators, which are less surely assigned, HSE06 gave a value for 7, and was 0.54 eV off on average (8% of the insulator's calculated gap), mostly too low. That missed our marks, but beat predicting no change between like cases. Against 36 measured valence offsets at insulators, HSE06 was 0.73 eV off on average (36% of their size), mostly too low. That missed our marks, but beat predicting no change between like cases. HSE06's isotropic hyperfine couplings were a median of 22% from 9 measured ones. That missed our marks, but beat predicting no change between like cases."], "members": [{"member": "2 F", "note": "At mid-gap HSE06 has the charge +2 when bare, and 0 with the passivant. Bare: In HSE06's charge +2 the stack has rebonded well beyond the defect, and an atom over 5 Å away has moved by over 1 Å. Its energy and levels include that rearrangement.", "HSE06": -8.11, "HISS": -8.41, "r²SCAN": -8.8}, {"member": "2 H", "note": "At mid-gap HSE06 has the charge +2 when bare, and +2 with the passivant. In HSE06's charge +4 the passivant has left the vacancy's neighbours, and bonds only to O284 and O186. That charge's energies and levels are those of the open vacancy with the passivant beside it. In HSE06's charge +3 the passivant has left the vacancy's neighbours, and bonds only to O284 and O186. That charge's energies and levels are those of the open vacancy with the passivant beside it. Bare: In HSE06's charge +2 the stack has rebonded well beyond the defect, and an atom over 5 Å away has moved by over 1 Å. Its energy and levels include that rearrangement."}, {"member": "F", "note": "At mid-gap HSE06 has the charge +2 when bare, and +1 with the passivant. Bare: In HSE06's charge +2 the stack has rebonded well beyond the defect, and an atom over 5 Å away has moved by over 1 Å. Its energy and levels include that rearrangement."}, {"member": "H", "note": "At mid-gap HSE06 has the charge +2 when bare, and +1 with the passivant. In HSE06's charge +3 the passivant has left the vacancy's neighbours, and bonds only to O284. That charge's energies and levels are those of the open vacancy with the passivant beside it. Bare: In HSE06's charge +2 the stack has rebonded well beyond the defect, and an atom over 5 Å away has moved by over 1 Å. Its energy and levels include that rearrangement. With the passivant: In HSE06 these atoms have left their sites in the clean stack, by up to 2.2 Å: in charge +3, Si206; in charge +1, H288, O147, Si206 and O232. The energies and levels of such a charge include that rearrangement. With the passivant: In charge +1 the atoms ended in different forms in HSE06 and r²SCAN, so part of their difference is one of structure. With the passivant: In HSE06's charge +1 the stack has rebonded well beyond the defect, and an atom over 5 Å away has moved by over 1 Å. Its energy and levels include that rearrangement.", "r²SCAN": 0.27}, {"member": "N", "note": "At mid-gap HSE06 has the charge +2 when bare, and −1 with the passivant. Bare: In HSE06's charge +2 the stack has rebonded well beyond the defect, and an atom over 5 Å away has moved by over 1 Å. Its energy and levels include that rearrangement. With the passivant: In charge 0 the atoms ended in different forms in HSE06 and r²SCAN, so part of their difference is one of structure. With the passivant: The starts as nitrite, in charge +5, lay too high to count or didn't keep that charge at the defect, in HSE06 too.", "r²SCAN": 0.3}]}, {"quantity": "the level +1/0 with the passivant, in eV over the valence edge of Si", "methods_and_checks": ["Plane-wave PAW DFT, with waves that fade out about a cutoff of 510 eV and end at 561, the one k-point (¼, ¼, ¼) and 0.01 eV of Gaussian smearing. The meta-GGA r²SCAN and the screened hybrid HSE06 each relaxed all the atoms, at a fixed lattice. The learned potential PET-MAD proposed the forms. Each defect is in its lowest held charge, and a group such as OH is whole unless a note says otherwise. A layer's band edges are calculated apart, in the same functional on a k-mesh, and lined up by the potential at its inner atoms. They are the bulk material's, and lack a thin layer's confinement, though a monolayer's are those of the lone sheet. A crystal's have r²SCAN's shift from spin–orbit coupling, which nothing else has, and a glass's lie in the tails of its bands. Against 10 measured activation energies of H₂'s reaction with dangling bonds and of the H's loss, with zero-point terms, HSE06 was 0.35 eV off on average (16% of their size). That missed our marks, but beat predicting no change between like cases. The others' mean misses were: HISS 0.36 eV (17%), r²SCAN 0.39 eV (18%). At the Si and Ge of a channel, its barriers counted from H₂ in the gas were on average 0.33 eV too low (21%), and its energies to free an H atom 0.48 eV too high (18%). Some of the measured barriers count from H₂ dissolved in the oxide, which could move that first error by 0.1 eV (6%) either way. Those are all in Si, SiGe, SiC or SiO₂, and no other material's, passivant's or step's energy was checked. r²SCAN's anharmonic X–H stretches were on average 2.6% from 12 measured ones, some of them on free surfaces. That failed our check, as it did no better between like cases than predicting no change. Against 10 measured levels of dangling bonds at Si and SiC under SiO₂, HSE06 was 0.58 eV off on average (28% of the gap). That failed our check, as it did no better between like cases than predicting no change. On Si its +1/0 levels were on average 0.31 eV too low (28%), and its 0/−1 levels 0.13 eV too high (12%). On SiC those of a C adatom over a second-layer C, which may not be the measured centre, were 2.01 eV too high (62%). Against 46 measured levels of main-group defects in bulk crystals, placed in the middle of such stacks' channels, HSE06 gave a value for 43, and was 0.13 eV off on average (7% of the gap). That missed our marks, but beat predicting no change between like cases. Against 24 measured levels of transition metals placed likewise, HSE06 was 0.18 eV off on average (13% of the gap). That passed our check. Against 9 measured levels in insulators, which are less surely assigned, HSE06 gave a value for 7, and was 0.54 eV off on average (8% of the insulator's calculated gap), mostly too low. That missed our marks, but beat predicting no change between like cases. Against 36 measured valence offsets at insulators, HSE06 was 0.73 eV off on average (36% of their size), mostly too low. That missed our marks, but beat predicting no change between like cases. HSE06's isotropic hyperfine couplings were a median of 22% from 9 measured ones. That missed our marks, but beat predicting no change between like cases."], "members": [{"member": "2 H", "note": "In HSE06 these two charges are never the lowest together. In HSE06's charge +4 the passivant has left the vacancy's neighbours, and bonds only to O284 and O186. That charge's energies and levels are those of the open vacancy with the passivant beside it. In HSE06's charge +3 the passivant has left the vacancy's neighbours, and bonds only to O284 and O186. That charge's energies and levels are those of the open vacancy with the passivant beside it. Bare: In HSE06's charge +2 the stack has rebonded well beyond the defect, and an atom over 5 Å away has moved by over 1 Å. Its energy and levels include that rearrangement.", "HSE06": -0.22, "HISS": 0.01, "TASK": -1.01, "r²SCAN": -0.58}, {"member": "N", "note": "Bare: In HSE06's charge +2 the stack has rebonded well beyond the defect, and an atom over 5 Å away has moved by over 1 Å. Its energy and levels include that rearrangement. With the passivant: In charge 0 the atoms ended in different forms in HSE06 and r²SCAN, so part of their difference is one of structure. With the passivant: The starts as nitrite, in charge +5, lay too high to count or didn't keep that charge at the defect, in HSE06 too.", "HSE06": -1.04, "HISS": -1.02, "TASK": -1.59, "r²SCAN": -1.39}], "agreement": {"margin": 0.05, "HISS against HSE06": {"on_each_member's_sign": {"agree": 1, "disagree": 0, "too_close_to_tell": 1}, "on_each_pair's_order": {"agree": 1, "disagree": 0}, "mean_difference": 0.125, "mean_absolute_difference_as_percent_of_the_mean_size": 19.8, "mean_absolute_difference_in_changes_between_members_as_percent_of_their_mean_size": 25.6}, "TASK against HSE06": {"on_each_member's_sign": {"agree": 2, "disagree": 0}, "on_each_pair's_order": {"agree": 1, "disagree": 0}, "mean_difference": -0.67, "mean_absolute_difference_as_percent_of_the_mean_size": 106.3, "mean_absolute_difference_in_changes_between_members_as_percent_of_their_mean_size": 29.3}, "r²SCAN against HSE06": {"on_each_member's_sign": {"agree": 2, "disagree": 0}, "on_each_pair's_order": {"agree": 1, "disagree": 0}, "mean_difference": -0.355, "mean_absolute_difference_as_percent_of_the_mean_size": 56.3, "mean_absolute_difference_in_changes_between_members_as_percent_of_their_mean_size": 1.2}}}]}